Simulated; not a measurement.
{"series": "dissociative adsorption, as a guest atom changes (reaction: SiH₂Cl₂(g) → SiHCl₂* + H*; crystal: Si; face: (001)-2×1; cover of the other sites: none; at the two atoms of one dimer (bare Si and bare Si))", "what_changes": "a guest atom", "about": "These values are gathered from the members' own records, and the series may have further members that aren't given here. A pair of members is compared in the methods that have both. The methods disagree on it if two put it in opposite orders, each by more than any stated margin, and it's otherwise too close to tell if one is within that margin. Signs are counted likewise. A percentage is null where the mean size is within the margin. Agreement between methods doesn't show that they're right.", "quantities": [{"quantity": "the barrier from the lowest earlier minimum on the surface to the saddle, in eV", "methods_and_checks": ["Plane-wave PAW DFT on slabs in the DFT code, with no zero-point terms. A learned potential proposed the structures, r²SCAN+rVV10 converged them, and any other method is a single point on those. This sort of step missed our check against measurements. Against 3 measured activation energies of hydrides' and HCl's sticking on Si(001) and Ge(001), with zero-point terms added and the lowest of our mechanisms for each, r²SCAN+rVV10 was off by 0.33 eV on average (98% of their mean size), and too low in each. On the same structures the error was 0.26 eV (77%) in HSE06-D3(BJ), 0.21 eV (62%) in rev-vdW-DF2, 0.19 eV (57%) in RPBE. An apparent activation energy of sticking is only a rough measure of the saddle's energy from the gas. RPBE has no dispersion term, so can put a state that dispersion binds, as it does a large adsorbed molecule, far too high. The methods' agreement is therefore also counted without it."], "members": [{"member": "none", "note": "Its own record lists a doubt.", "r²SCAN+rVV10": 0.24, "HSE06-D3(BJ)": 0.3, "rev-vdW-DF2": 0.32, "RPBE": 0.08}, {"member": "with one As atom in the nearest like top site that isn't bonded to the site", "note": "Its own record lists a doubt.", "r²SCAN+rVV10": 0.17, "HSE06-D3(BJ)": 0.15, "rev-vdW-DF2": 0.22, "RPBE": 0.27}, {"member": "with one As atom just under the site", "r²SCAN+rVV10": 0.27, "HSE06-D3(BJ)": 0.32, "rev-vdW-DF2": 0.37, "RPBE": 0.18}, {"member": "with one C atom in the nearest like top site that isn't bonded to the site", "r²SCAN+rVV10": 0.19, "HSE06-D3(BJ)": 0.22, "rev-vdW-DF2": 0.29, "RPBE": 0.13}, {"member": "with one C atom just under the site", "note": "Its value was withheld."}, {"member": "with one Ga atom in the nearest like top site that isn't bonded to the site", "note": "Its own record lists a doubt.", "r²SCAN+rVV10": 0.36, "HSE06-D3(BJ)": 0.39, "rev-vdW-DF2": 0.42, "RPBE": 0.21}, {"member": "with one Ga atom just under the site", "r²SCAN+rVV10": 0.17, "HSE06-D3(BJ)": 0.19, "rev-vdW-DF2": 0.21, "RPBE": 0.2}, {"member": "with one Ge atom in the nearest like top site that isn't bonded to the site", "note": "Its own record lists a doubt.", "r²SCAN+rVV10": 0.25, "HSE06-D3(BJ)": 0.26, "rev-vdW-DF2": 0.32, "RPBE": 0.2}, {"member": "with one Ge atom just under the site", "note": "Its own record lists a doubt.", "r²SCAN+rVV10": 0.2, "HSE06-D3(BJ)": 0.23, "rev-vdW-DF2": 0.29, "RPBE": 0.18}, {"member": "with one P atom in the nearest like top site that isn't bonded to the site", "note": "Its own record lists a doubt.", "r²SCAN+rVV10": 0.24, "HSE06-D3(BJ)": 0.27, "rev-vdW-DF2": 0.34, "RPBE": 0.18}, {"member": "with one P atom just under the site", "note": "Its own record lists a doubt.", "r²SCAN+rVV10": 0.22, "HSE06-D3(BJ)": 0.2, "rev-vdW-DF2": 0.28, "RPBE": 0.29}, {"member": "with one Sb atom in the nearest like top site that isn't bonded to the site", "note": "Its own record lists a doubt.", "r²SCAN+rVV10": 0.2, "HSE06-D3(BJ)": 0.2, "rev-vdW-DF2": 0.27, "RPBE": 0.27}, {"member": "with one Sb atom just under the site", "note": "Its own record lists a doubt.", "r²SCAN+rVV10": 0.23, "HSE06-D3(BJ)": 0.26, "rev-vdW-DF2": 0.28, "RPBE": 0.31}, {"member": "with one Sn atom in the nearest like top site that isn't bonded to the site", "note": "Its own record lists a doubt.", "r²SCAN+rVV10": 0.31, "HSE06-D3(BJ)": 0.31, "rev-vdW-DF2": 0.37, "RPBE": 0.23}, {"member": "with one Sn atom just under the site", "note": "Its own record lists a doubt.", "r²SCAN+rVV10": 0.16, "HSE06-D3(BJ)": 0.17, "rev-vdW-DF2": 0.2, "RPBE": 0.18}], "agreement": {"margin": 0.03, "all methods but RPBE": {"on_each_member's_sign": {"agree": 14, "disagree": 0}, "on_each_pair's_order": {"agree": 49, "disagree": 0, "too_close_to_tell": 42}}, "all methods": {"on_each_member's_sign": {"agree": 14, "disagree": 0}, "on_each_pair's_order": {"agree": 10, "disagree": 34, "too_close_to_tell": 47}}, "HSE06-D3(BJ) against r²SCAN+rVV10": {"on_each_member's_sign": {"agree": 14, "disagree": 0}, "on_each_pair's_order": {"agree": 54, "disagree": 0, "too_close_to_tell": 37}, "mean_difference": 0.0186, "mean_absolute_difference_as_percent_of_the_mean_size": 10.6, "mean_absolute_difference_in_changes_between_members_as_percent_of_their_mean_size": 42.5}, "rev-vdW-DF2 against r²SCAN+rVV10": {"on_each_member's_sign": {"agree": 14, "disagree": 0}, "on_each_pair's_order": {"agree": 53, "disagree": 0, "too_close_to_tell": 38}, "mean_difference": 0.0693, "mean_absolute_difference_as_percent_of_the_mean_size": 30.2, "mean_absolute_difference_in_changes_between_members_as_percent_of_their_mean_size": 39.9}, "RPBE against r²SCAN+rVV10": {"on_each_member's_sign": {"agree": 14, "disagree": 0}, "on_each_pair's_order": {"agree": 18, "disagree": 22, "too_close_to_tell": 51}, "mean_difference": -0.0214, "mean_absolute_difference_as_percent_of_the_mean_size": 32.4, "mean_absolute_difference_in_changes_between_members_as_percent_of_their_mean_size": 157.5}}}, {"quantity": "the largest rise on the whole way from the reactants to the products, any desorption included, in eV", "methods_and_checks": ["Plane-wave PAW DFT on slabs in the DFT code, with no zero-point terms. A learned potential proposed the structures, r²SCAN+rVV10 converged them, and any other method is a single point on those. This sort of step missed our check against measurements. Against 3 measured activation energies of hydrides' and HCl's sticking on Si(001) and Ge(001), with zero-point terms added and the lowest of our mechanisms for each, r²SCAN+rVV10 was off by 0.33 eV on average (98% of their mean size), and too low in each. On the same structures the error was 0.26 eV (77%) in HSE06-D3(BJ), 0.21 eV (62%) in rev-vdW-DF2, 0.19 eV (57%) in RPBE. An apparent activation energy of sticking is only a rough measure of the saddle's energy from the gas. RPBE has no dispersion term, so can put a state that dispersion binds, as it does a large adsorbed molecule, far too high. The methods' agreement is therefore also counted without it."], "members": [{"member": "none", "note": "Its own record lists a doubt.", "r²SCAN+rVV10": 0.24, "HSE06-D3(BJ)": 0.3, "rev-vdW-DF2": 0.32, "RPBE": 0.35}, {"member": "with one As atom in the nearest like top site that isn't bonded to the site", "note": "Its own record lists a doubt.", "r²SCAN+rVV10": 0.17, "HSE06-D3(BJ)": 0.15, "rev-vdW-DF2": 0.22, "RPBE": 0.4}, {"member": "with one As atom just under the site", "r²SCAN+rVV10": 0.27, "HSE06-D3(BJ)": 0.32, "rev-vdW-DF2": 0.37, "RPBE": 0.49}, {"member": "with one C atom in the nearest like top site that isn't bonded to the site", "r²SCAN+rVV10": 0.19, "HSE06-D3(BJ)": 0.22, "rev-vdW-DF2": 0.29, "RPBE": 0.3}, {"member": "with one C atom just under the site", "note": "Its value was withheld."}, {"member": "with one Ga atom in the nearest like top site that isn't bonded to the site", "note": "Its own record lists a doubt.", "r²SCAN+rVV10": 0.36, "HSE06-D3(BJ)": 0.39, "rev-vdW-DF2": 0.42, "RPBE": 0.39}, {"member": "with one Ga atom just under the site", "r²SCAN+rVV10": 0.17, "HSE06-D3(BJ)": 0.19, "rev-vdW-DF2": 0.21, "RPBE": 0.39}, {"member": "with one Ge atom in the nearest like top site that isn't bonded to the site", "note": "Its own record lists a doubt.", "r²SCAN+rVV10": 0.25, "HSE06-D3(BJ)": 0.26, "rev-vdW-DF2": 0.32, "RPBE": 0.37}, {"member": "with one Ge atom just under the site", "note": "Its own record lists a doubt.", "r²SCAN+rVV10": 0.2, "HSE06-D3(BJ)": 0.23, "rev-vdW-DF2": 0.29, "RPBE": 0.36}, {"member": "with one P atom in the nearest like top site that isn't bonded to the site", "note": "Its own record lists a doubt.", "r²SCAN+rVV10": 0.24, "HSE06-D3(BJ)": 0.27, "rev-vdW-DF2": 0.34, "RPBE": 0.39}, {"member": "with one P atom just under the site", "note": "Its own record lists a doubt.", "r²SCAN+rVV10": 0.22, "HSE06-D3(BJ)": 0.2, "rev-vdW-DF2": 0.28, "RPBE": 0.48}, {"member": "with one Sb atom in the nearest like top site that isn't bonded to the site", "note": "Its own record lists a doubt.", "r²SCAN+rVV10": 0.2, "HSE06-D3(BJ)": 0.2, "rev-vdW-DF2": 0.27, "RPBE": 0.4}, {"member": "with one Sb atom just under the site", "note": "Its own record lists a doubt.", "r²SCAN+rVV10": 0.23, "HSE06-D3(BJ)": 0.26, "rev-vdW-DF2": 0.28, "RPBE": 0.48}, {"member": "with one Sn atom in the nearest like top site that isn't bonded to the site", "note": "Its own record lists a doubt.", "r²SCAN+rVV10": 0.31, "HSE06-D3(BJ)": 0.31, "rev-vdW-DF2": 0.37, "RPBE": 0.4}, {"member": "with one Sn atom just under the site", "note": "Its own record lists a doubt.", "r²SCAN+rVV10": 0.16, "HSE06-D3(BJ)": 0.17, "rev-vdW-DF2": 0.2, "RPBE": 0.37}], "agreement": {"margin": 0.03, "all methods but RPBE": {"on_each_member's_sign": {"agree": 14, "disagree": 0}, "on_each_pair's_order": {"agree": 49, "disagree": 0, "too_close_to_tell": 42}}, "all methods": {"on_each_member's_sign": {"agree": 14, "disagree": 0}, "on_each_pair's_order": {"agree": 15, "disagree": 19, "too_close_to_tell": 57}}, "HSE06-D3(BJ) against r²SCAN+rVV10": {"on_each_member's_sign": {"agree": 14, "disagree": 0}, "on_each_pair's_order": {"agree": 54, "disagree": 0, "too_close_to_tell": 37}, "mean_difference": 0.0186, "mean_absolute_difference_as_percent_of_the_mean_size": 10.6, "mean_absolute_difference_in_changes_between_members_as_percent_of_their_mean_size": 42.5}, "rev-vdW-DF2 against r²SCAN+rVV10": {"on_each_member's_sign": {"agree": 14, "disagree": 0}, "on_each_pair's_order": {"agree": 53, "disagree": 0, "too_close_to_tell": 38}, "mean_difference": 0.0693, "mean_absolute_difference_as_percent_of_the_mean_size": 30.2, "mean_absolute_difference_in_changes_between_members_as_percent_of_their_mean_size": 39.9}, "RPBE against r²SCAN+rVV10": {"on_each_member's_sign": {"agree": 14, "disagree": 0}, "on_each_pair's_order": {"agree": 21, "disagree": 9, "too_close_to_tell": 61}, "mean_difference": 0.169, "mean_absolute_difference_as_percent_of_the_mean_size": 73.5, "mean_absolute_difference_in_changes_between_members_as_percent_of_their_mean_size": 126.4}}}, {"quantity": "the saddle's energy from the gas, in eV", "methods_and_checks": ["Plane-wave PAW DFT on slabs in the DFT code, with no zero-point terms. A learned potential proposed the structures, r²SCAN+rVV10 converged them, and any other method is a single point on those. This sort of step missed our check against measurements. Against 3 measured activation energies of hydrides' and HCl's sticking on Si(001) and Ge(001), with zero-point terms added and the lowest of our mechanisms for each, r²SCAN+rVV10 was off by 0.33 eV on average (98% of their mean size), and too low in each. On the same structures the error was 0.26 eV (77%) in HSE06-D3(BJ), 0.21 eV (62%) in rev-vdW-DF2, 0.19 eV (57%) in RPBE. An apparent activation energy of sticking is only a rough measure of the saddle's energy from the gas. RPBE has no dispersion term, so can put a state that dispersion binds, as it does a large adsorbed molecule, far too high. The methods' agreement is therefore also counted without it."], "members": [{"member": "none", "note": "Its own record lists a doubt.", "r²SCAN+rVV10": -0.25, "HSE06-D3(BJ)": -0.39, "rev-vdW-DF2": -0.17, "RPBE": 0.35}, {"member": "with one As atom in the nearest like top site that isn't bonded to the site", "note": "Its own record lists a doubt.", "r²SCAN+rVV10": -0.22, "HSE06-D3(BJ)": -0.37, "rev-vdW-DF2": -0.13, "RPBE": 0.4}, {"member": "with one As atom just under the site", "note": "The program warned of one of its states in HSE06-D3(BJ).", "r²SCAN+rVV10": -0.17, "HSE06-D3(BJ)": -0.37, "rev-vdW-DF2": -0.04, "RPBE": 0.49}, {"member": "with one C atom in the nearest like top site that isn't bonded to the site", "r²SCAN+rVV10": -0.26, "HSE06-D3(BJ)": -0.38, "rev-vdW-DF2": -0.18, "RPBE": 0.3}, {"member": "with one C atom just under the site", "note": "Its value was withheld."}, {"member": "with one Ga atom in the nearest like top site that isn't bonded to the site", "note": "Its own record lists a doubt.", "r²SCAN+rVV10": -0.22, "HSE06-D3(BJ)": -0.38, "rev-vdW-DF2": -0.14, "RPBE": 0.39}, {"member": "with one Ga atom just under the site", "r²SCAN+rVV10": -0.2, "HSE06-D3(BJ)": -0.33, "rev-vdW-DF2": -0.11, "RPBE": 0.39}, {"member": "with one Ge atom in the nearest like top site that isn't bonded to the site", "note": "Its own record lists a doubt.", "r²SCAN+rVV10": -0.25, "HSE06-D3(BJ)": -0.38, "rev-vdW-DF2": -0.17, "RPBE": 0.37}, {"member": "with one Ge atom just under the site", "note": "Its own record lists a doubt.", "r²SCAN+rVV10": -0.26, "HSE06-D3(BJ)": -0.39, "rev-vdW-DF2": -0.17, "RPBE": 0.36}, {"member": "with one P atom in the nearest like top site that isn't bonded to the site", "note": "Its own record lists a doubt.", "r²SCAN+rVV10": -0.21, "HSE06-D3(BJ)": -0.37, "rev-vdW-DF2": -0.13, "RPBE": 0.39}, {"member": "with one P atom just under the site", "note": "Its own record lists a doubt. The program warned of one of its states in HSE06-D3(BJ).", "r²SCAN+rVV10": -0.19, "HSE06-D3(BJ)": -0.37, "rev-vdW-DF2": -0.06, "RPBE": 0.48}, {"member": "with one Sb atom in the nearest like top site that isn't bonded to the site", "note": "Its own record lists a doubt.", "r²SCAN+rVV10": -0.23, "HSE06-D3(BJ)": -0.39, "rev-vdW-DF2": -0.14, "RPBE": 0.4}, {"member": "with one Sb atom just under the site", "note": "Its own record lists a doubt. The program warned of one of its states in HSE06-D3(BJ).", "r²SCAN+rVV10": -0.17, "HSE06-D3(BJ)": -0.31, "rev-vdW-DF2": -0.02, "RPBE": 0.48}, {"member": "with one Sn atom in the nearest like top site that isn't bonded to the site", "note": "Its own record lists a doubt.", "r²SCAN+rVV10": -0.22, "HSE06-D3(BJ)": -0.37, "rev-vdW-DF2": -0.15, "RPBE": 0.4}, {"member": "with one Sn atom just under the site", "note": "Its own record lists a doubt.", "r²SCAN+rVV10": -0.23, "HSE06-D3(BJ)": -0.35, "rev-vdW-DF2": -0.14, "RPBE": 0.37}], "agreement": {"margin": 0.03, "all methods but RPBE": {"on_each_member's_sign": {"agree": 13, "disagree": 0, "too_close_to_tell": 1}, "on_each_pair's_order": {"agree": 14, "disagree": 2, "too_close_to_tell": 75}}, "all methods": {"on_each_member's_sign": {"agree": 0, "disagree": 14}, "on_each_pair's_order": {"agree": 12, "disagree": 2, "too_close_to_tell": 77}}, "HSE06-D3(BJ) against r²SCAN+rVV10": {"on_each_member's_sign": {"agree": 14, "disagree": 0}, "on_each_pair's_order": {"agree": 14, "disagree": 0, "too_close_to_tell": 77}, "mean_difference": -0.148, "mean_absolute_difference_as_percent_of_the_mean_size": 67.2, "mean_absolute_difference_in_changes_between_members_as_percent_of_their_mean_size": 74.5}, "rev-vdW-DF2 against r²SCAN+rVV10": {"on_each_member's_sign": {"agree": 13, "disagree": 0, "too_close_to_tell": 1}, "on_each_pair's_order": {"agree": 37, "disagree": 0, "too_close_to_tell": 54}, "mean_difference": 0.095, "mean_absolute_difference_as_percent_of_the_mean_size": 43.2, "mean_absolute_difference_in_changes_between_members_as_percent_of_their_mean_size": 68.9}, "RPBE against r²SCAN+rVV10": {"on_each_member's_sign": {"agree": 0, "disagree": 14}, "on_each_pair's_order": {"agree": 35, "disagree": 0, "too_close_to_tell": 56}, "mean_difference": 0.618, "mean_absolute_difference_as_percent_of_the_mean_size": 280.8, "mean_absolute_difference_in_changes_between_members_as_percent_of_their_mean_size": 94.0}}}, {"quantity": "the adsorption energy, in eV", "methods_and_checks": ["Plane-wave PAW DFT on slabs in the DFT code, with no zero-point terms. A learned potential proposed the structures, r²SCAN+rVV10 converged them, and any other method is a single point on those. This sort of step missed our check against measurements. Against 3 measured activation energies of hydrides' and HCl's sticking on Si(001) and Ge(001), with zero-point terms added and the lowest of our mechanisms for each, r²SCAN+rVV10 was off by 0.33 eV on average (98% of their mean size), and too low in each. On the same structures the error was 0.26 eV (77%) in HSE06-D3(BJ), 0.21 eV (62%) in rev-vdW-DF2, 0.19 eV (57%) in RPBE. An apparent activation energy of sticking is only a rough measure of the saddle's energy from the gas. RPBE has no dispersion term, so can put a state that dispersion binds, as it does a large adsorbed molecule, far too high. The methods' agreement is therefore also counted without it."], "members": [{"member": "none", "note": "Its own record lists a doubt.", "r²SCAN+rVV10": -0.49, "HSE06-D3(BJ)": -0.68, "rev-vdW-DF2": -0.49, "RPBE": 0.27}, {"member": "with one As atom in the nearest like top site that isn't bonded to the site", "note": "Its own record lists a doubt.", "r²SCAN+rVV10": -0.39, "HSE06-D3(BJ)": -0.52, "rev-vdW-DF2": -0.35, "RPBE": 0.13}, {"member": "with one As atom just under the site", "note": "The program warned of one of its states in HSE06-D3(BJ).", "r²SCAN+rVV10": -0.45, "HSE06-D3(BJ)": -0.69, "rev-vdW-DF2": -0.41, "RPBE": 0.31}, {"member": "with one C atom in the nearest like top site that isn't bonded to the site", "r²SCAN+rVV10": -0.46, "HSE06-D3(BJ)": -0.61, "rev-vdW-DF2": -0.47, "RPBE": 0.16}, {"member": "with one C atom just under the site", "note": "Its own record lists a doubt.", "r²SCAN+rVV10": -0.49, "HSE06-D3(BJ)": -0.7, "rev-vdW-DF2": -0.5, "RPBE": 0.22}, {"member": "with one Ga atom in the nearest like top site that isn't bonded to the site", "note": "Its own record lists a doubt.", "r²SCAN+rVV10": -0.58, "HSE06-D3(BJ)": -0.77, "rev-vdW-DF2": -0.56, "RPBE": 0.17}, {"member": "with one Ga atom just under the site", "r²SCAN+rVV10": -0.36, "HSE06-D3(BJ)": -0.52, "rev-vdW-DF2": -0.32, "RPBE": 0.19}, {"member": "with one Ge atom in the nearest like top site that isn't bonded to the site", "note": "Its own record lists a doubt.", "r²SCAN+rVV10": -0.5, "HSE06-D3(BJ)": -0.65, "rev-vdW-DF2": -0.49, "RPBE": 0.16}, {"member": "with one Ge atom just under the site", "note": "Its own record lists a doubt.", "r²SCAN+rVV10": -0.46, "HSE06-D3(BJ)": -0.62, "rev-vdW-DF2": -0.46, "RPBE": 0.17}, {"member": "with one P atom in the nearest like top site that isn't bonded to the site", "note": "Its own record lists a doubt.", "r²SCAN+rVV10": -0.46, "HSE06-D3(BJ)": -0.64, "rev-vdW-DF2": -0.47, "RPBE": 0.21}, {"member": "with one P atom just under the site", "note": "Its own record lists a doubt. The program warned of one of its states in HSE06-D3(BJ).", "r²SCAN+rVV10": -0.4, "HSE06-D3(BJ)": -0.58, "rev-vdW-DF2": -0.35, "RPBE": 0.19}, {"member": "with one Sb atom in the nearest like top site that isn't bonded to the site", "note": "Its own record lists a doubt.", "r²SCAN+rVV10": -0.43, "HSE06-D3(BJ)": -0.59, "rev-vdW-DF2": -0.41, "RPBE": 0.12}, {"member": "with one Sb atom just under the site", "note": "Its own record lists a doubt. The program warned of one of its states in HSE06-D3(BJ).", "r²SCAN+rVV10": -0.4, "HSE06-D3(BJ)": -0.57, "rev-vdW-DF2": -0.3, "RPBE": 0.17}, {"member": "with one Sn atom in the nearest like top site that isn't bonded to the site", "note": "Its own record lists a doubt.", "r²SCAN+rVV10": -0.53, "HSE06-D3(BJ)": -0.68, "rev-vdW-DF2": -0.51, "RPBE": 0.17}, {"member": "with one Sn atom just under the site", "note": "Its own record lists a doubt.", "r²SCAN+rVV10": -0.39, "HSE06-D3(BJ)": -0.53, "rev-vdW-DF2": -0.34, "RPBE": 0.19}], "agreement": {"margin": 0.03, "all methods but RPBE": {"on_each_member's_sign": {"agree": 15, "disagree": 0}, "on_each_pair's_order": {"agree": 63, "disagree": 6, "too_close_to_tell": 36}}, "all methods": {"on_each_member's_sign": {"agree": 0, "disagree": 15}, "on_each_pair's_order": {"agree": 7, "disagree": 39, "too_close_to_tell": 59}}, "HSE06-D3(BJ) against r²SCAN+rVV10": {"on_each_member's_sign": {"agree": 15, "disagree": 0}, "on_each_pair's_order": {"agree": 66, "disagree": 1, "too_close_to_tell": 38}, "mean_difference": -0.171, "mean_absolute_difference_as_percent_of_the_mean_size": 37.7, "mean_absolute_difference_in_changes_between_members_as_percent_of_their_mean_size": 46.6}, "rev-vdW-DF2 against r²SCAN+rVV10": {"on_each_member's_sign": {"agree": 15, "disagree": 0}, "on_each_pair's_order": {"agree": 68, "disagree": 0, "too_close_to_tell": 37}, "mean_difference": 0.024, "mean_absolute_difference_as_percent_of_the_mean_size": 6.2, "mean_absolute_difference_in_changes_between_members_as_percent_of_their_mean_size": 48.8}, "RPBE against r²SCAN+rVV10": {"on_each_member's_sign": {"agree": 0, "disagree": 15}, "on_each_pair's_order": {"agree": 14, "disagree": 22, "too_close_to_tell": 69}, "mean_difference": 0.641, "mean_absolute_difference_as_percent_of_the_mean_size": 141.7, "mean_absolute_difference_in_changes_between_members_as_percent_of_their_mean_size": 139.4}}}, {"quantity": "the reaction energy, in eV", "methods_and_checks": ["Plane-wave PAW DFT on slabs in the DFT code, with no zero-point terms. A learned potential proposed the structures, r²SCAN+rVV10 converged them, and any other method is a single point on those. This sort of step missed our check against measurements. Against 3 measured activation energies of hydrides' and HCl's sticking on Si(001) and Ge(001), with zero-point terms added and the lowest of our mechanisms for each, r²SCAN+rVV10 was off by 0.33 eV on average (98% of their mean size), and too low in each. On the same structures the error was 0.26 eV (77%) in HSE06-D3(BJ), 0.21 eV (62%) in rev-vdW-DF2, 0.19 eV (57%) in RPBE. An apparent activation energy of sticking is only a rough measure of the saddle's energy from the gas. RPBE has no dispersion term, so can put a state that dispersion binds, as it does a large adsorbed molecule, far too high. The methods' agreement is therefore also counted without it."], "members": [{"member": "none", "note": "Its own record lists a doubt. In RPBE another of its products lies lower.", "r²SCAN+rVV10": -2.47, "HSE06-D3(BJ)": -2.61, "rev-vdW-DF2": -2.27, "RPBE": -1.6}, {"member": "with one As atom in the nearest like top site that isn't bonded to the site", "note": "Its own record lists a doubt.", "r²SCAN+rVV10": -2.53, "HSE06-D3(BJ)": -2.69, "rev-vdW-DF2": -2.33, "RPBE": -1.67}, {"member": "with one As atom just under the site", "note": "The program warned of one of its states in HSE06-D3(BJ).", "r²SCAN+rVV10": -2.42, "HSE06-D3(BJ)": -2.59, "rev-vdW-DF2": -2.15, "RPBE": -1.6}, {"member": "with one C atom in the nearest like top site that isn't bonded to the site", "r²SCAN+rVV10": -2.49, "HSE06-D3(BJ)": -2.61, "rev-vdW-DF2": -2.28, "RPBE": -1.64}, {"member": "with one C atom just under the site", "note": "Its own record lists a doubt. In RPBE another of its products lies lower.", "r²SCAN+rVV10": -2.74, "HSE06-D3(BJ)": -3.0, "rev-vdW-DF2": -2.55, "RPBE": -1.69}, {"member": "with one Ga atom in the nearest like top site that isn't bonded to the site", "note": "Its own record lists a doubt. In RPBE another of its products lies lower.", "r²SCAN+rVV10": -2.49, "HSE06-D3(BJ)": -2.65, "rev-vdW-DF2": -2.29, "RPBE": -1.62}, {"member": "with one Ga atom just under the site", "r²SCAN+rVV10": -2.45, "HSE06-D3(BJ)": -2.6, "rev-vdW-DF2": -2.23, "RPBE": -1.57}, {"member": "with one Ge atom in the nearest like top site that isn't bonded to the site", "note": "Its own record lists a doubt. In RPBE another of its products lies lower.", "r²SCAN+rVV10": -2.46, "HSE06-D3(BJ)": -2.6, "rev-vdW-DF2": -2.26, "RPBE": -1.58}, {"member": "with one Ge atom just under the site", "note": "Its own record lists a doubt. In RPBE another of its products lies lower.", "r²SCAN+rVV10": -2.49, "HSE06-D3(BJ)": -2.62, "rev-vdW-DF2": -2.27, "RPBE": -1.6}, {"member": "with one P atom in the nearest like top site that isn't bonded to the site", "note": "Its own record lists a doubt.", "r²SCAN+rVV10": -2.53, "HSE06-D3(BJ)": -2.68, "rev-vdW-DF2": -2.33, "RPBE": -1.67}, {"member": "with one P atom just under the site", "note": "Its own record lists a doubt. The program warned of one of its states in HSE06-D3(BJ).", "r²SCAN+rVV10": -2.53, "HSE06-D3(BJ)": -2.71, "rev-vdW-DF2": -2.26, "RPBE": -1.61}, {"member": "with one Sb atom in the nearest like top site that isn't bonded to the site", "note": "Its own record lists a doubt. In RPBE another of its products lies lower.", "r²SCAN+rVV10": -2.53, "HSE06-D3(BJ)": -2.69, "rev-vdW-DF2": -2.33, "RPBE": -1.66}, {"member": "with one Sb atom just under the site", "note": "Its own record lists a doubt. The program warned of one of its states in HSE06-D3(BJ).", "r²SCAN+rVV10": -2.5, "HSE06-D3(BJ)": -2.67, "rev-vdW-DF2": -2.22, "RPBE": -1.61}, {"member": "with one Sn atom in the nearest like top site that isn't bonded to the site", "note": "Its own record lists a doubt. In RPBE another of its products lies lower.", "r²SCAN+rVV10": -2.43, "HSE06-D3(BJ)": -2.58, "rev-vdW-DF2": -2.24, "RPBE": -1.54}, {"member": "with one Sn atom just under the site", "note": "Its own record lists a doubt.", "r²SCAN+rVV10": -2.45, "HSE06-D3(BJ)": -2.58, "rev-vdW-DF2": -2.23, "RPBE": -1.58}], "agreement": {"margin": 0.03, "all methods but RPBE": {"on_each_member's_sign": {"agree": 15, "disagree": 0}, "on_each_pair's_order": {"agree": 47, "disagree": 4, "too_close_to_tell": 54}}, "all methods": {"on_each_member's_sign": {"agree": 15, "disagree": 0}, "on_each_pair's_order": {"agree": 37, "disagree": 5, "too_close_to_tell": 63}}, "HSE06-D3(BJ) against r²SCAN+rVV10": {"on_each_member's_sign": {"agree": 15, "disagree": 0}, "on_each_pair's_order": {"agree": 60, "disagree": 0, "too_close_to_tell": 45}, "mean_difference": -0.158, "mean_absolute_difference_as_percent_of_the_mean_size": 6.3, "mean_absolute_difference_in_changes_between_members_as_percent_of_their_mean_size": 44.1}, "rev-vdW-DF2 against r²SCAN+rVV10": {"on_each_member's_sign": {"agree": 15, "disagree": 0}, "on_each_pair's_order": {"agree": 56, "disagree": 1, "too_close_to_tell": 48}, "mean_difference": 0.218, "mean_absolute_difference_as_percent_of_the_mean_size": 8.7, "mean_absolute_difference_in_changes_between_members_as_percent_of_their_mean_size": 43.1}, "RPBE against r²SCAN+rVV10": {"on_each_member's_sign": {"agree": 15, "disagree": 0}, "on_each_pair's_order": {"agree": 48, "disagree": 0, "too_close_to_tell": 57}, "mean_difference": 0.885, "mean_absolute_difference_as_percent_of_the_mean_size": 35.4, "mean_absolute_difference_in_changes_between_members_as_percent_of_their_mean_size": 62.4}}}]}